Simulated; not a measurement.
{"formula": "Sr2NpZrS6", "space_group": "P2_1/c", "property": "electric field gradients and quadrupole couplings", "method": {"name": "r²SCAN+rVV10", "program": "dft", "known_error": "In our tests on 74 crystals, none a known magnet or with a U, 83 quadrupole couplings lay typically 10% from the measured ones, but small ones can be far off, and in four salts with nearly degenerate d orbitals Fe's Mössbauer splittings were mostly 1.6 to 3 times too large."}, "notes": ["The gradients are for atoms at rest. Vzz is the tensor's principal value of largest size. A coupling is the size of eQVzz/h, for the isotope's tabulated quadrupole moment Q (Stone, IAEA, INDC(NDS)-0833, 2021). A site's number counts its element's sites in the structure's order.", "Spin–orbit coupling is left out, which can move the gradients at and beside Np. In our tests it moved some heavy elements' by next to nothing, and Bi's in Bi₂Se₃ by over half.", "The gradients are those of the magnetic state, whose order, uneven filling of the orbitals or slight distortion can give a site a gradient or an asymmetry that the structure's symmetry forbids. Where it makes a site's atoms differ, the largest is given. An NQR line leaves out the hyperfine field of that order, which would split it.", "The remaining notes are on the crystal's structure and ground state.", "A partly filled 5f shell has several states in r²SCAN, and a calculation can end in one that is up to 0.1 eV per atom above the lowest, with another gap and another ranking of the magnetic orders.", "The ground state's moments on neptunium are the spins alone, without the orbital moments that spin–orbit coupling brings. The real moments on neptunium, and their order, may be quite different, or they may vanish.", "r²SCAN puts the filled 5f levels of neptunium too high and the empty ones too low, so the real gap may be much wider than r²SCAN's.", "With spin–orbit coupling a gap in r²SCAN+rVV10 is usually too narrow, so it needn't be nearer the real one than the gap without.", "r²SCAN+rVV10 can choose the wrong magnetic order, or give one to a crystal that really has none."], "caution": "Some of these results are doubtful; see the notes after them.", "values": {"sites": {"Sr": {"Vzz_1e21_V_per_m2": -3.43, "asymmetry": 0.36, "isotope": "87Sr", "quadrupole_coupling_size_MHz": 25.3, "highest_NQR_line_MHz": 4.17}, "Np": {"Vzz_1e21_V_per_m2": null}, "Zr": {"Vzz_1e21_V_per_m2": 2.06, "asymmetry": 0.47, "isotope": "91Zr", "quadrupole_coupling_size_MHz": 8.78, "highest_NQR_line_MHz": 2.53}, "S1": {"Vzz_1e21_V_per_m2": 1.13, "asymmetry": 0.68, "Vzz_axis": "towards a neighbouring Zr", "isotope": "33S", "quadrupole_coupling_size_MHz": 1.89, "highest_NQR_line_MHz": 1.01}, "S2": {"Vzz_1e21_V_per_m2": -1.85, "asymmetry": 0.21, "Vzz_axis": "at 64° to its shortest bond (to Zr)", "isotope": "33S", "quadrupole_coupling_size_MHz": 3.11, "highest_NQR_line_MHz": 1.56}, "S3": {"Vzz_1e21_V_per_m2": -1.9, "asymmetry": 0.15, "Vzz_axis": "at 86° to its shortest bond (to Zr)", "isotope": "33S", "quadrupole_coupling_size_MHz": 3.18, "highest_NQR_line_MHz": 1.6}}}, "structure": {"cell": {"a": 6.824, "b": 7.29, "c": 12.013, "beta": 124.12}, "sites": [["Sr", "4e", 0.278, 0.0811, 0.7512], ["Np", "2a", 0, 0, 0], ["Zr", "2d", 0.5, 0, 0.5], ["S", "4e", 0.1477, 0.029, 0.2562], ["S", "4e", 0.2498, 0.6894, 0.0551], ["S", "4e", 0.3726, 0.2005, 0.0565]], "relaxed_in": "r²SCAN+rVV10", "starting_structure": "a calculated one from the Alexandria database"}, "ground_state": {"method": "r²SCAN+rVV10", "program": "dft", "energy_above_hull_meV_per_atom": 24, "magnetic_order": "antiferromagnetic"}, "notes_on_the_results": {"notes": ["In 10²¹ V/m², Vzz comes out as +5.83 (asymmetry 0.85) at Np. That isn't given as a value, since the f shell may be partly filled, and this calculation can't be relied on for which of its orbitals are filled.", "By Löwdin's projections, S1's p orbital along the axis of Vzz holds 1.51 electrons, and the two across it 1.59 each on average; S2's p orbital along the axis of Vzz holds 1.61 electrons, and the two across it 1.55 each on average; S3's p orbital along the axis of Vzz holds 1.60 electrons, and the two across it 1.55 each on average. These counts move charge from anions to cations, so they compare only between sites with like neighbours, and to about 0.03 electron. In our tests an imbalance of under 0.2 electron followed the gradient poorly.", "Where the asymmetry is near 1, Vzz's sign and axis say little.", "The remaining notes are on the crystal's structure and ground state.", "The ground state's band edges weren't searched for again with spin–orbit coupling, so its gap with that may be too wide."]}, "run_times": {"this_property": ["r²SCAN+rVV10 single point with electric field gradients (40 atoms, 45 k-points, spin-polarised): 69 s on 16 vCPUs (AMD EPYC).", "r²SCAN+rVV10 single point (40 atoms, 45 k-points, spin-polarised): 2.6 min on 16 vCPUs (Intel Xeon).", "Together these used 60 vCPU-minutes."]}}